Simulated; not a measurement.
{"formula": "NiTa2O6", "space_group": "P4_2/mnm", "property": "the band gap in LAK, TASK, mTASK or HLE17, semilocal stand-ins for a hybrid", "method": {"name": "a meta-GGA made for gaps, starting from the crystal as relaxed in r²SCAN+U (U = 2.4 eV on Ni)", "program": "VASP 6.6.1", "settings": {"functional": "LAK"}, "run_in": "LAK", "in_general": "Each meta-GGA is self-consistent on the ground state's structure and magnetic order, without spin–orbit coupling. Against measured gaps, our mean signed errors for s–p semiconductors and for insulators over 4.5 eV were: TASK +0.1 and −0.5 eV, mTASK +0.4 and +0.5, LAK −0.2 and −2.4, HLE17 −0.3 and −1.7, and r²SCAN −0.6 and −2.5. All were low for oxides with empty d shells, and TASK averaged −0.7 in oxides and fluorides. VASP gives the levels, and our own scripts find the band edges. Any check in GPAW calls Libxc through a wrapper of our own for LAK and HLE17, and makes some of its PAW files afresh."}, "values": {"band_gap_in_LAK_in_eV": 3.14, "excess_of_the_least_direct_gap_over_the_band_gap_in_LAK_in_eV": 0.04}, "structure": {"cell": {"a": 4.73, "c": 9.114}, "sites": [["Ni", "2a", 0, 0, 0], ["Ta", "4e", 0, 0, 0.3314], ["O", "4f", 0.31, 0.31, 0], ["O", "8j", 0.2971, 0.2971, 0.3255]], "relaxed_in": "r²SCAN+U (U = 2.4 eV on Ni)", "starting_structure": "a measured one from the Crystallography Open Database"}, "notes_on_the_results": {"notes": ["Band gap in LAK, by VASP, on the structure and in the magnetic order that r²SCAN+U gave: 3.14 eV, indirect. The least direct gap is 3.18 eV. That is in the zone of the magnetic cell, which is twice as large as the crystal's primitive cell and folds its bands.", "Band gap in r²SCAN+U itself, by our DFT code in the ground state: 3.37 eV, indirect.", "Moments within atomic spheres in LAK: Ni 1.70 μB (r²SCAN+U has 1.71)."]}, "run_times": {"this_calculation": ["VASP, LAK ground state and band-edge search, including its r²SCAN start (36 atoms, 24 k-points, spin-polarised): 86 min on 16 vCPUs (AMD EPYC)."]}}